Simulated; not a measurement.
{"formula": "CaAgSbTe3", "space_group": "P2_1/m", "property": "point defect", "of": {"defect": "Sb vacancy"}, "method": {"name": "HSE06 supercell at one k-point, with the atoms held where r²SCAN+rVV10 left them after a search in PBEsol, and corrected for its size", "program": "VASP 6.6.1, with our DFT code for the band gap and the permittivities, and pydefect 0.10.1 for the correction"}, "notes": ["Charges from +1 to −3 were calculated, in a supercell of 48 atoms whose images lie 11.6 Å apart. There, at one mean-value k-point, away from Γ, VASP relaxed 32 defect structures with PBEsol, and then, with r²SCAN+rVV10, the best at each charge that the defect held. A relaxation stops, often at its first step in the second functional, once it is predicted to gain under 4 meV more in the first or 8 meV in the second, and that gain is counted. One that runs out of steps may have up to 50 meV left. The size correction (after Kumagai and Oba) uses a static permittivity of 28 to 100 by axis.", "At a charge of −1 or above, the vacancy's holes can bond the anions around it in many ways. So further starting structures brought those anions together, or moved one towards the empty site. The most promising new structures, if any, were also relaxed in r²SCAN+rVV10, and count where it finds them clearly lower. A still lower one isn't ruled out.", "The remaining notes are on the crystal's structure and ground state.", "r²SCAN+rVV10 puts Cu's and Ag's filled d levels too high, so such a compound's gap is typically 0.6 to 1.1 eV too narrow, and can close.", "With spin–orbit coupling a gap in r²SCAN+rVV10 is usually too narrow, so it needn't be nearer the real one than the gap without."], "caution": "Some of these results are doubtful; see the notes after them.", "values": {"host_band_gap_eV": 1.22, "stable_charges": [1, -3], "further_charges_may_be_stable": true, "transition_levels": [{"charges": "+1/-3", "above_valence_band_eV": 0.15, "below_conduction_band_eV": 1.07}]}, "structure": {"cell": {"a": 8.771, "b": 4.334, "c": 9.632, "beta": 102}, "sites": [["Ag", "2e", 0.0758, 0.25, 0.0797], ["Ca", "2e", 0.1802, 0.25, 0.7575], ["Sb", "2e", 0.6698, 0.25, 0.6532], ["Te", "2e", 0.0972, 0.25, 0.3831], ["Te", "2e", 0.5792, 0.25, 0.3379], ["Te", "2e", 0.7372, 0.25, 0.9901]], "relaxed_in": "r²SCAN+rVV10", "starting_structure": "a calculated one from the Alexandria database"}, "ground_state": {"method": "r²SCAN+rVV10", "program": "our DFT code", "energy_above_hull_meV_per_atom": 73, "magnetic_order": "none"}, "notes_on_the_results": {"notes": ["VASP then ran HSE06 on five of the defect's structures and on the perfect cell, with the atoms held. Those are the states that were stable in r²SCAN or might become so, and the hybrid hasn't tested any other charge. The valence-band top is the perfect cell's highest level, moved by r²SCAN's step from its k-point to the true top, and the gap of 1.2 eV is HSE06's by our DFT code. These values leave out spin–orbit coupling, which narrows the ground state's gap by 0.22 eV.", "As the Fermi level rises through the gap, the defect's charge goes from +1 to −3. (+1/−3) lies 0.15 eV above the valence-band top and 1.07 eV below the conduction-band bottom. It takes more than one electron at once (negative U), and there the charge 0 lies 0.25 eV higher by a hydrogen-like estimate, −1 lies 0.10 eV higher and −2 lies 0.10 eV higher.", "Counting from the valence-band top, the study from r²SCAN+rVV10's energies, in the same gap, has (+1/−3) at 0.13 eV.", "At a charge of −3, its 6 nearest Te (at first 2.97 to 3.18 Å away) move by up to 0.1 Å outwards and 0.4 Å inwards. At a charge of +1, one Te atom nearby moves 2.5 Å, into the empty site, and then has 4 Te at 2.94 to 3.24 Å.", "At a charge of +1 it has in effect become Te on Sb's site beside a vacancy of Te. No barrier to that change was calculated, so a plain vacancy may persist, with other levels. Only the nearest neighbours are listed, so longer bonds may be left out.", "The study in r²SCAN has these doubts, which the hybrid hasn't tested. With the Fermi level at the conduction-band bottom, Ca on Sb's site and a distant vacancy of Ca together cost 0.7 eV less, so there this vacancy may turn into such a pair."], "on_the_method": {"known_error": "This sort of defect wasn't checked systematically, but donors' levels deeper than 0.1 eV were 0.3 eV from measured ones on average, and anion vacancies' 0.5 eV."}}, "run_times": {"this_property": ["Our DFT code, r²SCAN single point, 2 runs (12 atoms): 12 s (30 k-points) and 23 s (120 k-points) on 4 vCPUs (AMD EPYC).", "Our DFT code, r²SCAN single point with band energies (12 atoms, 72 k-points, bands at 92 k-points): 21 s on 16 vCPUs (AMD EPYC).", "Our DFT code, r²SCAN single point with band energies, 3 runs (12 atoms): from 26 s (72 k-points, bands at 21 k-points) to 33 s (70 k-points, bands at 4 k-points) on 4 vCPUs, summing to 88 s.", "Our DFT code, HSE06 single point with band energies (12 atoms, 48 k-points, bands at 4 k-points): 3.1 min on 16 vCPUs (AMD EPYC).", "Our DFT code, HSE06 single point (12 atoms, 48 k-points): 1.9 min on 16 vCPUs (AMD EPYC).", "Our DFT code, r²SCAN DFPT Γ-point phonons, permittivity and Born charges with their ground state (12 atoms, 72 k-points, 216-point k-mesh for the density and further k-points of its own for the field's response): 8.4 min on 16 vCPUs (Intel Xeon).", "pydefect, finite-size charge corrections, 41 runs: 2 to 4 s each on 4 vCPUs, summing to 1.8 min.", "Its runs, timed or not, include those on the perfect crystal, and the semilocal search for the defect's structures."]}}